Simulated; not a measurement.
{"formula": "Mg3Al2Si3O12", "space_group": "Ia-3d", "property": "relaxed structure and ground state", "method": {"name": "PBE", "program": "VASP 6.6.1", "in_general": "The crystal is relaxed with density functional theory in VASP, a plane-wave PAW code, using PBE, a GGA functional, with spin. DFT starts from a learned potential's guess (PET-MAD or PET-OMat) where that lies near the starting structure, and from the starting structure too where the guess goes far. A few collinear magnetic orders are tried wherever a moment survives, and the relaxation keeps the starting symmetry unless such an order lowers it. All this is at 0 K, for perfectly ordered crystals, without zero-point energy, spin–orbit coupling, a Hubbard U or long-range dispersion forces. VASP gives the energies, forces and stresses, and our own optimiser moves the atoms and the cell, with the stress corrected for the finite cutoff."}, "values": {"volume_Å3_per_atom": 9.68, "density_g_per_cm3": 3.46, "formation_energy_eV_per_atom": -2.817, "band_gap_eV": 4.95, "least_direct_gap_eV": 4.98, "magnetic_order": "none"}, "structure": {"cell": {"a": 11.571}, "sites": [["Mg", "24c", 0.125, 0, 0.25], ["Al", "16a", 0, 0, 0], ["Si", "24d", 0.375, 0, 0.25], ["O", "96h", 0.0327, 0.5502, 0.3466]], "relaxed_in": "PBE", "starting_structure": "a measured one from the Crystallography Open Database", "before_relaxation": {"space_group": "Ia-3d", "cell": {"a": 11.454}, "sites": [["Mg", "24c", 0.125, 0, 0.25], ["Al", "16a", 0, 0, 0], ["Si", "24d", 0.375, 0, 0.25], ["O", "96h", 0.0329, 0.5503, 0.3467]]}}, "measured": ["Measured at 300 K: a = 11.454 Å (Pavese et al., American Mineralogist 80, 457, 1995; COD 9001685). The relaxed volume is 3.1% larger. In the measured cell, the relaxed fractional coordinates put every atom within 0.01 Å of its measured place."], "notes_on_the_results": {"notes": ["Relaxed Mg₃Al₂Si₃O₁₂: space group Ia-3d, 80 atoms in the primitive cell, 9.68 Å³ per atom, 3.46 g/cm³", "Neighbours: Mg has 8 O (4 at 2.22 and 4 at 2.37 Å). Al has 6 O at 1.91 Å [AlO₆ octahedron]. Si has 4 O at 1.65 Å [SiO₄ tetrahedron, angles 99 to 115°]. O has 1 Si at 1.65 Å, 1 Al at 1.91 Å (Si–O–Al 131°) and 2 Mg at 2.22 and 2.37 Å. The shortest Mg–Si distance is 2.89 Å, Mg–Al 3.23 Å, Al–Si 3.23 Å, Mg–Mg 3.54 Å and Si–Si 3.54 Å.", "Formation energy: −2.817 eV per atom, from hcp Mg (space group P6_3/mmc), fcc Al (space group Fm-3m), Si (space group Fd-3m) and O₂ molecules.", "Magnetism: no moments survive from a start with parallel spins.", "Band gap (PBE): 4.95 eV, indirect, from H to Γ. The least direct gap is 4.98 eV, at Γ."]}, "run_times": {"this_calculation": ["The learned potential PET-MAD, first guess at the structure, which DFT may not use (80 atoms): 13 s on 4 vCPUs (Intel Xeon).", "VASP, PBE single point, 2 runs (80 atoms): 3.7 min (3×3×3 k-mesh) and 6.0 min (2×2×2 k-mesh, spin-polarised, light settings) on 32 vCPUs (AMD EPYC).", "The learned potential PET-OMat, finite-difference Hessian to precondition DFT's relaxation (80 atoms): 14 s on 4 vCPUs (AMD EPYC).", "VASP, PBE relaxation (80 atoms, 2×2×2 k-mesh, 5 steps): 10 min on 32 vCPUs (AMD EPYC).", "VASP, PBE single point with band energies (80 atoms, 3×3×3 k-mesh, bands at 13 k-points): 10 min on 32 vCPUs (AMD EPYC).", "Together these used 16 vCPU-hours."]}}